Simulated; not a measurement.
{"formula": "Ca3Al2", "space_group": "C2/c", "property": "plasma frequency and Fermi velocity", "method": {"name": "r²SCAN", "program": "The DFT code and BoltzTraP2 26.3.1", "known_error": "In our tests on 28 metals, its plasma frequencies missed the measured ones by 13% in the median and were mostly too high, most of all in the magnets Fe and FeSn, at 1.7 and 2.6 times the measured."}, "notes": ["BoltzTraP2 interpolated the bands from 604 irreducible k-points. The sums over the Fermi surface are at 300 K, without spin–orbit coupling. The plasma frequency is Drude's, unscreened. All electrons are taken to have one mean free path λ, which isn't calculated. Correlations that make electrons heavier are left out."], "values": {"plasma_frequency_eV": 2.74, "rms_fermi_velocity_1e5_m_per_s": 3.85, "resistivity_times_mean_free_path_1e-16_ohm_m2": 27.3, "lowest_plasma_frequency_eV": 2.5, "highest_plasma_frequency_eV": 3.06, "resistivity_times_mean_free_path_along_best_axis_1e-16_ohm_m2": 24.6, "resistivity_times_mean_free_path_along_worst_axis_1e-16_ohm_m2": 30.6}, "structure": {"cell": {"a": 8.639, "b": 8.37, "c": 8.534, "beta": 109.32}, "sites": [["Ca", "4e", 0, 0.18, 0.25], ["Ca", "8f", 0.2044, 0.4559, 0.9734], ["Al", "8f", 0.0931, 0.2091, 0.657]], "relaxed_in": "r²SCAN", "starting_structure": "a calculated one, made by putting other elements into a structure from the Materials Project or the Crystallography Open Database and relaxing it with the learned potential PET-OMat"}, "ground_state": {"method": "r²SCAN", "program": "dft", "energy_above_hull_meV_per_atom": 18, "magnetic_order": "none"}, "notes_on_the_results": {"notes": ["The plasma frequency is 3.06 eV at 18° from the normal to the ab plane, 2.63 along b and 2.50 at 18° from a, with a root mean square of 2.74. On their own k-mesh, these sums have 0.56 states per eV and atom at the Fermi level.", "The resistivity times λ is 24.6 × 10⁻¹⁶ Ω m² at 7° from [101], 27.5 along b and 30.6 at 6° from [10−1], with a harmonic mean of 27.3."]}, "run_times": {"this_property": ["r²SCAN single point with band energies, 5 runs (10 atoms, 175 k-points): from 8 s (bands at 86 k-points) to 19 s (bands at 320 k-points) on 16 vCPUs (AMD EPYC), summing to 80 s.", "BoltzTraP2, band interpolation and Boltzmann transport, 3 runs (10 atoms, 5 bands): from 3 s (86 irreducible k-points) to 4 s (604 irreducible k-points) on 4 vCPUs (AMD EPYC), summing to 10 s.", "Together these used 22 vCPU-minutes."]}}